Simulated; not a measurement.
{"formula": "Ir4ZnAl3", "space_group": "Pmmm", "property": "Mössbauer parameters", "of": {"nucleus": "193Ir"}, "method": {"name": "r²SCAN", "program": "dft", "known_error": "These runs use's own PAW data, which differ from the ground state's."}, "notes": ["Spin–orbit coupling is left out, which can move the gradients at and beside Ir. In our tests it moved some heavy elements' by next to nothing, and Bi's in Bi₂Se₃ by over half."], "caution": "Some of these results are doubtful; see the notes after them.", "structure": {"cell": {"a": 2.989, "b": 4.239, "c": 8.468}, "sites": [["Ir", "1a", 0, 0, 0], ["Ir", "1c", 0, 0, 0.5], ["Ir", "2r", 0, 0.5, 0.2554], ["Zn", "1f", 0.5, 0.5, 0], ["Al", "1h", 0.5, 0.5, 0.5], ["Al", "2s", 0.5, 0, 0.2473]], "relaxed_in": "r²SCAN", "starting_structure": "a calculated one from the Alexandria database"}, "values": {"sites": {"Ir1": {"isomer_shift_mm_per_s": -0.81, "quadrupole_splitting_mm_per_s": 0.85, "Vzz_1e21_V_per_m2": 5.4, "asymmetry": 0.32, "Vzz_axis": "along c"}, "Ir2": {"isomer_shift_mm_per_s": -0.48, "quadrupole_splitting_mm_per_s": 0.32, "Vzz_1e21_V_per_m2": 2.06, "asymmetry": 0.32, "Vzz_axis": "along a"}, "Ir3": {"isomer_shift_mm_per_s": -0.62, "quadrupole_splitting_mm_per_s": 0.23, "Vzz_1e21_V_per_m2": 1.35, "asymmetry": 0.74, "Vzz_axis": "along b"}}, "mean_isomer_shift_mm_per_s": -0.64}, "ground_state": {"method": "r²SCAN", "program": "dft", "energy_above_hull_meV_per_atom": 7, "magnetic_order": "none"}, "notes_on_the_results": {"notes": ["The parameters are for atoms at rest. Velocities are for the γ ray of 73 keV. The splitting has the sign of eQVzz, for the ground level's tabulated quadrupole moment Q of +751 mb (Stone, IAEA, INDC(NDS)-0833, 2021). A site's number counts its element's sites in the structure's order.", "At Ir2, a coarser mesh of k-points changes the quadrupole splitting by 0.04 mm/s.", "At Ir3, a coarser mesh of k-points changes the quadrupole splitting by 0.03 mm/s.", "By Löwdin's projections in the DFT code, Ir1's d orbitals hold 8.32 electrons, and dxy + dx²−y² − (dxz + dyz)/2 − dz² is +0.09, with z along the axis of Vzz; Ir2's d orbitals hold 8.19 electrons, and dxy + dx²−y² − (dxz + dyz)/2 − dz² is 0.00, with z along the axis of Vzz; Ir3's d orbitals hold 8.25 electrons, and dxy + dx²−y² − (dxz + dyz)/2 − dz² is +0.04, with z along the axis of Vzz. These counts move charge from anions to cations, so they compare only between sites with like neighbours, and to about 0.03 electron. A positive imbalance makes Vzz more positive, but uneven p orbitals, which aren't counted, often outweigh it.", "The isomer shift is against Ir metal, from the density at the nucleus by a straight line that is fitted to the measured shifts of 7 sites. So few sites make the known error itself unsure, and five of them are complex ions, which we calculated in salts of our own choice.", "The remaining notes are on the crystal's structure and ground state.", "The crystal lies 7 meV per atom above another structure of this formula, one built by analogy with a form of Sc₄ZnAl₃, in space group R-3m."]}, "run_times": {"this_property": ["r²SCAN single point with electric field gradients (8 atoms, 3,528 k-points): 1.9 min on 4 vCPUs (Intel Xeon).", "r²SCAN single point with electric field gradients on a coarser k-mesh as a check (8 atoms, 1,728 k-points): 72 s on 4 vCPUs (Intel Xeon).", "r²SCAN single point (8 atoms, 840 k-points): 25 s on 4 vCPUs (AMD EPYC).", "Together these used 14 vCPU-minutes."]}}